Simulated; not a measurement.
{"title": "A matched pair for the selective deposition of Ru: Ru(tmm)(CO)₃, with triazole as the inhibitor, on TiN(100) and on Si₃N₄", "precursor": "Ru(tmm)(CO)₃ [tricarbonyl(trimethylenemethane)ruthenium]", "inhibitor": "triazole [1,2,4-triazole]", "co-reactant": "H₂ [hydrogen]", "series": ["Selective deposition: Ru(tmm)(CO)₃ [tricarbonyl(trimethylenemethane)ruthenium], after each inhibitor, on two surfaces. The first is bare TiN(100), and the second is amorphous Si₃N₄ with 4.3 NH₂ and 4.3 NH per nm²"], "method": "Plane-wave PAW DFT, on periodic slabs. Learned potentials quenched any glass and proposed the poses and paths, and r²SCAN+rVV10 refined the lowest, so it gives the structures, bond lengths and charges. The other functionals' energies are single points on those structures, with hybrids only where the slab has a gap. A lower pose or path may exist, and only a few sorts of first reaction were searched. On a layer those were up to three sorts at what is left of the surface, and one attack on the inhibitor.", "known_errors": "Such calculations failed our test of whether they predict a measured selectivity. A kinetic rule, which we fixed beforehand, turned their energies into a call of growth on one surface, on the other, or with no selectivity. It was right for 22 of 50 published cases (44%), where always saying “no selectivity” is right for 25. Of the 25 selective cases it got 6 and had 3 backwards, and it called 9 of the other 25 selective. Where all the functionals agreed it was right for 19 of 38. On 24 further cases it got 11, as does that same guess. This tests the slabs, the energies and that rule together, and says nothing of any one energy's accuracy. The simpler comparisons of rates that are given here weren't tested themselves, and neither they nor the methods' agreement should be read as a forecast of whether or where a film grows. Each surface is one small, ideal patch, which is taken to stay as it is. A rate is that of the most reactive site that was found, however scarce, so a face with few such sites can seem as reactive as one with many. Steps, grain boundaries, dirt, later reactions, the precursor's decomposition in the gas and the growth of nuclei are left out, so a ratio of first steps' rates isn't a film's selectivity. This method's transition states missed our check against measurements: r²SCAN+rVV10 put 18 of 19, mostly of small molecules on silicon and metals, lower against the gas than experiments do, and was off by 0.38 eV on average (76% of their mean size, or 3.7 decades in a rate at 250 °C), and rev-vdW-DF2 by 0.30 eV (59%). A second check judged r²SCAN+rVV10's mean errors by pass marks that we fixed beforehand. Its measurements are mostly of small molecules, and its desorptions mostly of weakly bound ones, near 200 K. The 55 free-energy barriers to desorption from metals were 22% off, mostly too high, which passes, but is no better than guessing one value for all (rev-vdW-DF2 was 30% off, mostly too low, and misses). Without Au and Ag r²SCAN+rVV10's error is 32%, which would miss. The 31 on bare oxides and graphite were 18% off, which passes (rev-vdW-DF2 was 29% off, and misses). The 20 prefactors of desorption were 1.5 decades off, mostly too high, which only just passes, but is no better than guessing one value for all. The 16 free-energy barriers to a first reaction on metals were 26% off, mostly too low, which misses (rev-vdW-DF2 was 26% off, mostly too low, and misses). The 14 free-energy barriers to a layer's decomposition on metals were 51% off, mostly too high, which misses, and is no better than guessing one value for all (rev-vdW-DF2 was 50% off, and misses). The worst was four times too high, in a perfect layer that left its fragments no free site, and 3 more layers gave no value. The 10 chances that a precursor reacts at a collision were 4.2 decades off, too high in 8, which misses, and is no better than guessing one value for all (rev-vdW-DF2 was 4.0 decades off, too high in 8, and misses). About half of those references are our estimates from the dose that saturates a face, whereas the calculation is for its best site. The 12 chances that H₂ or CH₄ reacts at a collision with a metal were 1.6 decades off, too high in 12, which passes (rev-vdW-DF2 was 1.0 decades off, too high in 10, and passes). The 43 full layers' densities were 27% off, which misses. On metals the outcome was right for 42 of 43 molecules that react on heating, and 18 of 27 that leave whole, which misses. Another 5 of its slowest cases hadn't ended. No rate was checked for a precursor of Mo, Ru or Hf, on a native oxide, or for any precursor on a layer. The Si₃N₄ slab isn't in its lowest form. The values here count from the slab as it was prepared, unless they say otherwise.", "definitions": "Energies are electronic ones, in eV, with no zero-point term. A binding energy, a top and a reaction energy count from the surface and the molecule apart, and are negative where they lie lower. A reaction's top is its highest saddle, or what stands in for one, and its products may lie higher still. Its barrier is that top above the whole molecule's bound state, as it's given. No barrier was searched between that state and the gas or a path's start, so the desorption barrier is taken as the binding's size. A reaction's values are those of the site where its path was followed, and its product may lie lower at another. A table of the fastest reaction's rates takes each method's own fastest at each temperature. But on a layer each reaction's way in from the gas was followed too, and gives the top where it's the harder step. A layer's loss counts from the intact layer, with any co-reactant apart. It's that of one of the better-held molecules, so a weaker one may go sooner, and the last ones later. A method that has no value for it is given r²SCAN+rVV10's in the fates. Those and the uptakes are a freshly dosed layer's, before any co-reactant. A star marks what is bound to the surface, and ·H a molecule or ligand that has taken up a hydrogen.", "rates": {"about": "Rates are by transition-state theory, from each named method's energies on r²SCAN+rVV10's structures, with a value for each temperature. The spread is the range of the methods' logarithms. rev-vdW-DF2 and optB88-vdW are close kin, so their agreement shows little. Gases are ideal, with their translation, rigid rotation, symmetry number and spin. Calculated vibrations are r²SCAN+rVV10's harmonic ones, of the whole molecule and of the surface's light atoms that it engages. A small imaginary one counts as real, and any under 50 cm⁻¹ is raised to that. Vibrations from the clean face are r²SCAN+rVV10's harmonic ones for the same sort of state without the inhibitor, so they leave out any entropy that crowding takes. Estimated vibrations come from a rule of ours, which turns a gas's rigid motions into soft vibrations and is fitted to calculated ones, so their prefactors are only typical ones. On 919 calculated states, most of them outside that fit, it misses the free energy's thermal part by 12% on average (about 13-fold in a rate at 280 °C), and by far more with bulky ligands, so it's shifted to match a like calculated state where there is one. For a bulky precursor that is bonded or reacting on an insulator's layer, that shift instead comes from fits of ours to how tightly its structure is held, made on about 4,000 calculated states. With each face left out in turn, they miss those states' thermal part by 5% on average (about threefold in a rate at 250 °C). They're less sure in the most crowded states, and at a top that is no saddle. On a conductor's layer the same fits are used, and are less sure, since they were made on insulators. They're corrected there by half of their mean miss on the clean face, for that precursor or else for others. Every site is taken to cover 0.2 nm², to match the calculated one, to ignore its neighbours and to trap each molecule that strikes it while it's empty. Desorption follows from that by detailed balance. “At once” marks a constant over kT/h, about 10¹³ s⁻¹, where this theory fails and no spread is given. A reaction's rate is how fast an unreacted site is converted for good, if that were its only reaction. A product can fall back until its by-product leaves, or until a further step uses it up, which is assumed to take a second. Only the time that a site spends unreacted is counted, so a rate can exceed that step's. A layer's group that leaves as a molecule counts as lost only once it's in the gas. An H atom that splits off an arriving molecule on a metal is assumed not to return. The rate includes the wait for a molecule, so it can't exceed the collisions, and methods that all reach that limit may still differ on the barrier. Tunnelling, other conformers and a weakly bound molecule's free gliding are left out, so the spread isn't the whole error. These are single steps on an ideal face, and not rates of growth.", "celsius": [150, 250, 350], "pressures_Pa": {"precursor": 10, "inhibitor": 100, "co-reactant": 100}}, "surfaces": {"TiN(100)": {"is": "bare TiN(100)", "work_function_eV": {"r²SCAN+rVV10": 2.79}}, "Si₃N₄": {"is": "amorphous Si₃N₄ with 4.3 NH₂ and 4.3 NH per nm²", "note": "This is one patch of 1.2 nm² of one glass, whose sites differ from each other and from other patches'. Its top has tetrahedra that share an edge, which may be unusually reactive.", "slab's_band_edges_from_the_vacuum_eV": {"r²SCAN+rVV10": {"highest_filled": -4.53, "lowest_empty": -0.76}, "HSE06-D3(BJ)": {"highest_filled": -5.15, "lowest_empty": -0.75}}}}, "precursor_on_the_clean_surfaces": {"TiN(100)": {"cell": "1.16 nm², 104 atoms before the gas, 3×3 k-points and 540 eV", "whole_molecule": {"held_by": "2 bonds between its C and the face's Ti and 3 bonds between its O and the face's Ti", "shortest_distances_Å": {"its C to the face's Ti": 2.13, "its O to the face's Ti": 2.13}, "its_most_stretched_bond": "C–O, by 8%", "bader_charge_of_the_bound_molecule_e": -1.15, "binding_energy_eV": {"r²SCAN+rVV10": -1.53, "rev-vdW-DF2": -1.04, "optB88-vdW": -1.26, "spread": "0.49 eV (32%)"}, "vibrations": "calculated", "desorption": {"log10_prefactor_per_second_at_250_C": 19.3, "log10_rate_constant_per_second": {"r²SCAN+rVV10": [1.7, 5.1, 7.4], "rev-vdW-DF2": [7.6, 9.9, 11.4], "optB88-vdW": [5.0, 7.8, 9.6], "spread": [5.9, 4.8, 4.0]}}}, "fastest_reaction_by_r²SCAN+rVV10_at_250_C": {"equation": "Ru(tmm)(CO)₃ → Ru(tmm)(CO)₂* + CO*", "doubts": ["Some of these results are doubtful; see the notes after them."], "sort": "scission of its Ru–CO bond", "lengths_at_its_top_Å": {"Ru–C, parting": 2.74}, "bader_charge_of_the_gas's_atoms_at_its_end_e": -1.15, "reaction_energy_eV": {"r²SCAN+rVV10": -1.75, "rev-vdW-DF2": -1.32, "optB88-vdW": -1.57, "spread": "0.43 eV (25%)"}, "vibrations": "calculated", "log10_prefactor_per_second_at_250_C": 13.1, "notes_on_the_results": {"doubts": ["By r²SCAN+rVV10 at 250 °C its product mostly falls back, so its rate rests on the assumed further step, and would be higher if that is quicker, as when its parts move apart on the metal or one of them desorbs.", "Its reaction energy is that of a lower form of the product, to which no way was calculated."]}}, "other_reactions": [{"equation": "Ru(tmm)(CO)₃ → RuC₇H₆O₃*, with new covalent bonds", "r²SCAN+rVV10": {"reaction_energy_eV": -1.32}, "notes_on_the_results": {"doubts": ["At 250 °C its product mostly falls back."]}}, {"equation": "Ru(tmm)(CO)₃ → C₇H₅O₃Ru* + H*, by C–H scission, with the H going to the face's N", "r²SCAN+rVV10": {"reaction_energy_eV": 0.11}, "notes_on_the_results": {"doubts": ["At 250 °C its product mostly falls back."]}}]}, "Si₃N₄": {"cell": "1.16 nm², 105 atoms before the gas, 1×1 k-points and 540 eV", "whole_molecule": {"held_by": "no bond or hydrogen bond, going by distances", "shortest_distances_Å": {"its H to the face's N": 2.42}, "bader_charge_of_the_bound_molecule_e": -0.03, "binding_energy_eV": {"r²SCAN+rVV10": -0.68, "rev-vdW-DF2": -0.58, "optB88-vdW": -0.78, "HSE06-D3(BJ)": -0.76, "ωB97M-V": -0.72, "spread": "0.20 eV (29%)"}, "vibrations": "calculated", "desorption": {"log10_prefactor_per_second_at_250_C": 17.0, "log10_rate_constant_per_second": {"r²SCAN+rVV10": [10.3, 11.6, 12.4], "rev-vdW-DF2": [11.5, 12.6, "at once"], "optB88-vdW": [9.1, 10.6, 11.7], "HSE06-D3(BJ)": [9.3, 10.8, 11.8], "ωB97M-V": [9.8, 11.2, 12.1], "spread": [2.4, 2.0, null]}}}, "fastest_reaction_by_r²SCAN+rVV10_at_250_C": {"equation": "Ru(tmm)(CO)₃ → Ru(tmm)(CO)₂* + CO", "sort": "loss of its CO to the gas", "lengths_at_its_top_Å": {"Ru–C, parting": 2.59, "Ru–N, forming": 2.79}, "reaction_energy_with_the_by_product_in_the_gas_eV": {"r²SCAN+rVV10": 0.4, "rev-vdW-DF2": 0.5, "optB88-vdW": 0.27, "HSE06-D3(BJ)": 0.17, "ωB97M-V": 0.06, "spread": "0.44 eV (110%)"}, "desorption_barrier_of_the_by_product_eV": {"r²SCAN+rVV10": 0.23, "rev-vdW-DF2": 0.2, "optB88-vdW": 0.27, "HSE06-D3(BJ)": 0.23, "ωB97M-V": 0.22, "spread": "0.07 eV (30%)"}, "vibrations": "calculated", "log10_prefactor_per_second_at_250_C": 13.0}, "other_reactions": [{"equation": "N–H* + Ru(tmm)(CO)₃ → N–Ru(CO)₃(tmm·H)*", "doubts": ["Some of these results are doubtful; see the notes after them."], "r²SCAN+rVV10": {"reaction_energy_eV": -0.41}, "notes_on_the_results": {"doubts": ["At 250 °C its product mostly falls back.", "Its saddle is very loose, or another motion's.", "Its reaction energy is that of a lower form of the product, to which no way was calculated."]}}, {"equation": "Ru(tmm)(CO)₃ → RuC₇H₆O₃(NH₂)*, with what it took from the face in brackets", "r²SCAN+rVV10": {"reaction_energy_eV": -0.61}}]}}, "inhibitor_on_the_clean_surfaces": {"TiN(100)": {"cell": "1.16 nm², 104 atoms before the gas, 3×3 k-points and 510 eV", "whole_molecule": {"held_by": "1 bond between its N and the face's Ti and 1 hydrogen bond between its H and the face's N", "shortest_distances_Å": {"its N to the face's Ti": 2.24, "its H to the face's N": 2.14}, "bader_charge_of_the_bound_molecule_e": -0.03, "binding_energy_eV": {"r²SCAN+rVV10": -1.15, "rev-vdW-DF2": -1.03, "optB88-vdW": -1.11, "spread": "0.12 eV (10%)"}, "vibrations": "calculated", "desorption": {"log10_prefactor_per_second_at_250_C": 16.9, "log10_rate_constant_per_second": {"r²SCAN+rVV10": [4.4, 6.8, 8.4], "rev-vdW-DF2": [5.8, 7.9, 9.4], "optB88-vdW": [4.9, 7.2, 8.7], "spread": [1.4, 1.1, 1.0]}}}, "fastest_reaction_by_r²SCAN+rVV10_at_250_C": {"equation": "triazole → C₂H₂N₃* + H*, by N–H scission, with the H going to the face's N", "doubts": ["Some of these results are doubtful; see the notes after them."], "sort": "scission of its N–H bond at the face's N", "lengths_at_its_top_Å": {"N–H, parting": 1.29, "H–N, forming": 1.3}, "bader_charge_of_the_gas's_atoms_at_its_end_e": -0.37, "vibrations": "calculated", "log10_prefactor_per_second_at_250_C": 12.9, "notes_on_the_results": {"doubts": ["By r²SCAN+rVV10 at 250 °C its H could return within a second, so its rate holds only if that H is carried off.", "Its reaction energy is that of a lower form of the product, to which no way was calculated."]}}, "other_reactions": [{"equation": "triazole → C₂H₂N₃* + H*, by N–H scission, on the face's metal atoms"}, {"equation": "triazole → C₂H₃N₃*, with its ring open"}]}, "Si₃N₄": {"cell": "1.16 nm², 105 atoms before the gas, 1×1 k-points and 510 eV", "whole_molecule": {"held_by": "1 hydrogen bond between its H and the face's N and 2 hydrogen bonds between its N and the face's H", "shortest_distances_Å": {"its H to the face's N": 1.88, "its N to the face's H": 2.15}, "its_most_stretched_bond": "N–H, by 3%", "bader_charge_of_the_bound_molecule_e": -0.04, "binding_energy_eV": {"r²SCAN+rVV10": -1.09, "rev-vdW-DF2": -1.03, "optB88-vdW": -1.14, "HSE06-D3(BJ)": -1.12, "ωB97M-V": -1.11, "spread": "0.11 eV (10%)"}, "vibrations": "calculated", "desorption": {"log10_prefactor_per_second_at_250_C": 17.2, "log10_rate_constant_per_second": {"r²SCAN+rVV10": [5.4, 7.7, 9.2], "rev-vdW-DF2": [6.2, 8.3, 9.7], "optB88-vdW": [4.8, 7.2, 8.8], "HSE06-D3(BJ)": [5.0, 7.3, 8.9], "ωB97M-V": [5.1, 7.5, 9.0], "spread": [1.4, 1.1, 0.9]}}}, "fastest_reaction_by_r²SCAN+rVV10_at_250_C": {"equation": "NH₂* + triazole → C₂H₂N₃* + NH₃", "doubts": ["Some of these results are doubtful; see the notes after them."], "sort": "condensation of its N–H with the face's N–H group", "lengths_at_its_top_Å": {"N–H, parting": 2.97, "H–N, forming": 1.01, "Si–N, forming": 1.86}, "desorption_barrier_of_the_by_product_eV": {"r²SCAN+rVV10": 0.46, "rev-vdW-DF2": 0.43, "optB88-vdW": 0.48, "HSE06-D3(BJ)": 0.46, "ωB97M-V": 0.48, "spread": "0.05 eV (11%)"}, "vibrations": "calculated", "log10_prefactor_per_second_at_250_C": 12.4, "notes_on_the_results": {"doubts": ["Another proposed path, which might be lower, came to nothing in DFT."]}}, "other_reactions": [{"equation": "triazole → C₂H₂N₃* + H*, by N–H scission, opening one of the face's Si–N bonds", "doubts": ["Some of these results are doubtful; see the notes after them."], "notes_on_the_results": {"doubts": ["At 250 °C its product mostly falls back.", "Its top has no imaginary vibration among the atoms that were moved, so it's very flat, or needs more of the face to move.", "A path with a saddle 0.12 eV lower was passed over, for its poorer product or its other stages."]}}]}}, "inhibitor_layers": {"TiN(100)": {"form": "a layer of C₂H₂N₃ from triazole, held by N–Ti bonds (triazole → C₂H₂N₃* + ½ H₂)", "molecules_in_the_cell": 10, "molecules_per_nm2": 5.6, "height_Å": 4.1, "bonds_to_the_face": {"N–Ti": {"for_each_molecule": 2.0, "mean_Å": 2.17}}, "share_of_the_face_hidden_from_above": 0.94, "widest_opening_from_above_Å": 1.1, "widest_opening_with_one_missing_Å": 1.8, "energy_of_adding_the_first_eV": {"r²SCAN+rVV10": -2.02, "rev-vdW-DF2": -1.78, "optB88-vdW": -1.92, "spread": "0.24 eV (12%)"}, "loss_by_H₂": {"equation": "C₂H₂N₃* + H₂ → triazole + H*", "doubts": ["Some of these results are doubtful; see the notes after them."], "note": "In r²SCAN+rVV10 its top is crossed far faster than this, and the rate is set by the escape of what leaves.", "reaction_energy_with_the_by_product_adsorbed_eV": {"r²SCAN+rVV10": 0.7, "rev-vdW-DF2": 0.77, "optB88-vdW": 0.8, "spread": "0.10 eV (14%)"}, "reaction_energy_with_the_by_product_in_the_gas_eV": {"r²SCAN+rVV10": 2.0, "rev-vdW-DF2": 1.84, "optB88-vdW": 2.01, "spread": "0.17 eV (8%)"}, "vibrations": "calculated", "log10_rate_per_molecule_per_second": {"r²SCAN+rVV10": [-15.3, -10.7, -7.5], "rev-vdW-DF2": [-13.4, -9.1, -6.3], "optB88-vdW": [-15.5, -10.8, -7.7], "spread": [2.1, 1.7, 1.4]}, "notes_on_the_results": {"doubts": ["The layer is crowded, in that its weakest molecule gains 0.5 eV less than a lone one in r²SCAN+rVV10. Any one molecule's loss can relieve that, so a fast loss may only thin the layer."]}}}, "Si₃N₄": {"form": "a layer of C₂H₂N₃ from triazole, held by N–Si bonds, in place of some of the face's NH₂ (triazole + NH₂* → C₂H₂N₃* + NH₃)", "molecules_in_the_cell": 4, "molecules_per_nm2": 3.4, "height_Å": 2.7, "bonds_to_the_face": {"N–Si": {"for_each_molecule": 1.0, "mean_Å": 1.78}}, "hydrogen_bonds": {"the face's N–H to its N": {"for_each_molecule": 1.2, "mean_Å": 2.07}}, "share_of_the_face_hidden_from_above": 0.63, "widest_opening_from_above_Å": 3.5, "widest_opening_with_one_missing_Å": 4.9, "face's_protons_left_in_the_cell": {"N–H": 7}, "energy_of_adding_the_first_eV": {"r²SCAN+rVV10": -0.5, "rev-vdW-DF2": -0.5, "optB88-vdW": -0.57, "HSE06-D3(BJ)": -0.56, "ωB97M-V": -0.54, "spread": "0.07 eV (14%)"}, "loss_by_heat": {"equation": "C₂H₂N₃* + H* → triazole", "doubts": ["Some of these results are doubtful; see the notes after them."], "note": "In r²SCAN+rVV10 its top is crossed far faster than this, and the rate is set by the escape of what leaves.", "reaction_energy_with_the_by_product_adsorbed_eV": {"r²SCAN+rVV10": 1.72, "rev-vdW-DF2": 1.67, "optB88-vdW": 1.7, "HSE06-D3(BJ)": 1.74, "ωB97M-V": 1.73, "spread": "0.07 eV (4%)"}, "reaction_energy_with_the_by_product_in_the_gas_eV": {"r²SCAN+rVV10": 3.76, "rev-vdW-DF2": 3.52, "optB88-vdW": 3.67, "HSE06-D3(BJ)": 3.88, "ωB97M-V": 3.84, "spread": "0.36 eV (10%)"}, "vibrations": "calculated", "log10_rate_per_molecule_per_second": {"r²SCAN+rVV10": [-26.1, -17.7, -12.0], "rev-vdW-DF2": [-23.2, -15.4, -10.1], "optB88-vdW": [-24.9, -16.8, -11.3], "HSE06-D3(BJ)": [-27.4, -18.8, -13.0], "ωB97M-V": [-27.0, -18.4, -12.7], "spread": [4.2, 3.4, 2.9]}, "notes_on_the_results": {"doubts": ["A stretch of its way has no located saddle, and a higher one may lie there.", "The layer is crowded, in that its weakest molecule gains 0.5 eV less than a lone one in r²SCAN+rVV10. Any one molecule's loss can relieve that, so a fast loss may only thin the layer."]}}, "loss_by_H₂": {"equation": "C₂H₂N₃* + H₂ → triazole + H*", "doubts": ["Some of these results are doubtful; see the notes after them."], "reaction_energy_with_the_by_product_in_the_gas_eV": {"r²SCAN+rVV10": 0.89, "rev-vdW-DF2": 0.81, "optB88-vdW": 0.95, "HSE06-D3(BJ)": 0.88, "ωB97M-V": 0.93, "spread": "0.14 eV (16%)"}, "vibrations": "calculated", "log10_rate_per_molecule_per_second": {"r²SCAN+rVV10": [-30.3, -23.5, -18.8], "rev-vdW-DF2": [-27.2, -21.0, -16.7], "optB88-vdW": [-27.5, -21.2, -16.9], "HSE06-D3(BJ)": [-30.8, -23.9, -19.2], "ωB97M-V": [-32.4, -25.1, -20.2], "spread": [5.2, 4.1, 3.5]}, "notes_on_the_results": {"doubts": ["The layer is crowded, in that its weakest molecule gains 0.5 eV less than a lone one in r²SCAN+rVV10. Any one molecule's loss can relieve that, so a fast loss may only thin the layer."]}}, "notes_on_the_results": {"doubts": ["By r²SCAN+rVV10 this form wouldn't be taken up in 100 s at 100 Pa and then stay for a second, between 100 and 300 °C, so the layer may not form."]}}}, "precursor_on_a_full_layer": {"TiN(100)": {"cell": "1.78 nm², with 230 atoms in the slab and its layer, 2×2 k-points and a cutoff of 540 eV", "not_searched": ["The clean face's reaction Ru(tmm)(CO)₃ → C₇H₅O₃Ru* + H*, by C–H scission, with the H going to the face's N wasn't searched here.", "The clean face's reaction Ru(tmm)(CO)₃ → RuC₇H₆O₃*, with new covalent bonds wasn't searched here."], "whole_molecule": {"held_by": "no bond or hydrogen bond, going by distances", "shortest_distances_Å": {"its H to an inhibitor's N": 2.52}, "height_of_its_Ru_above_the_undisturbed_layer's_highest_heavy_atom_Å": 3.2, "bader_charge_of_the_bound_molecule_e": 0.0, "binding_energy_eV": {"r²SCAN+rVV10": -0.65, "rev-vdW-DF2": -0.54, "optB88-vdW": -0.74, "spread": "0.20 eV (31%)"}, "vibrations": "estimated", "desorption": {"log10_prefactor_per_second_at_250_C": 17.6, "log10_rate_constant_per_second": {"r²SCAN+rVV10": [11.1, 12.4, "at once"], "rev-vdW-DF2": [12.4, "at once", "at once"], "optB88-vdW": [10.0, 11.5, 12.4], "spread": [2.4, null, null]}}}, "fastest_reaction_by_r²SCAN+rVV10_at_250_C": {"equation": "[C₂H₂N₃]* + Ru(tmm)(CO)₃ → [C₂H₂N₃]Ru(tmm)(CO)₂* + CO, where the inhibitor's group is in square brackets", "doubts": ["Some of these results are doubtful; see the notes after them."], "sort": "an attack at a lone pair of the inhibitor's N", "lengths_at_its_top_Å": {"Ru–C, parting": 2.57, "Ru–N, forming": 2.2}, "reaction_energy_with_the_by_product_in_the_gas_eV": {"r²SCAN+rVV10": 0.44, "rev-vdW-DF2": 0.45, "optB88-vdW": 0.23, "spread": "0.22 eV (50%)"}, "desorption_barrier_of_the_by_product_eV": {"r²SCAN+rVV10": 0.27, "rev-vdW-DF2": 0.24, "optB88-vdW": 0.31, "spread": "0.07 eV (26%)"}, "vibrations": "estimated", "log10_prefactor_per_second_at_250_C": 12.7, "notes_on_the_results": {"doubts": ["The single point of the reaction's top lies 0.09 eV below the run that made its structure, so the two are probably in different electronic states."]}}}, "Si₃N₄": {"note": "These take the layer as given, though r²SCAN+rVV10 doesn't show it to stay at 150 or 250 or 350 °C.", "cell": "1.16 nm², with 121 atoms in the slab and its layer, 1×1 k-points and a cutoff of 540 eV", "not_searched": ["The clean face's reaction Ru(tmm)(CO)₃ → RuC₇H₆O₃(NH₂)*, with what it took from the face in brackets wasn't searched here."], "whole_molecule": {"held_by": "no bond or hydrogen bond, going by distances", "shortest_distances_Å": {"its O to the face's Si": 3.02}, "height_of_its_Ru_above_the_undisturbed_layer's_highest_heavy_atom_Å": 1.3, "bader_charge_of_the_bound_molecule_e": -0.02, "binding_energy_eV": {"r²SCAN+rVV10": -0.69, "rev-vdW-DF2": -0.58, "optB88-vdW": -0.83, "HSE06-D3(BJ)": -0.68, "spread": "0.25 eV (36%)"}, "vibrations": "estimated", "desorption": {"log10_prefactor_per_second_at_250_C": 17.6, "log10_rate_constant_per_second": {"r²SCAN+rVV10": [10.7, 12.0, 12.9], "rev-vdW-DF2": [12.0, "at once", "at once"], "optB88-vdW": [9.0, 10.6, 11.7], "HSE06-D3(BJ)": [10.8, 12.1, 13.0], "spread": [3.0, null, null]}}}, "fastest_reaction_by_r²SCAN+rVV10_at_250_C": {"equation": "Ru(tmm)(CO)₃ → Ru(tmm)(CO)₂* + CO", "doubts": ["Its by-product was started where a simple model of dispersion holds it well, so it may bind more strongly elsewhere on the surface.", "Some of these results are doubtful; see the notes after them."], "sort": "loss of its CO to the gas", "lengths_at_its_top_Å": {"Ru–C, parting": 3.37, "Ru–N, forming": 3.75}, "reaction_energy_with_the_by_product_in_the_gas_eV": {"r²SCAN+rVV10": 1.4, "rev-vdW-DF2": 1.55, "optB88-vdW": 1.25, "HSE06-D3(BJ)": 1.43, "spread": "0.30 eV (21%)"}, "desorption_barrier_of_the_by_product_eV": {"r²SCAN+rVV10": 0.16, "rev-vdW-DF2": 0.14, "optB88-vdW": 0.21, "HSE06-D3(BJ)": 0.17, "spread": "0.07 eV (44%)"}, "vibrations": "from the clean face and estimated", "log10_prefactor_per_second_at_250_C": 13.1, "notes_on_the_results": {"doubts": ["Its product is a neutral RuC₆H₆O₂ with no bond to the face or the layer, which could desorb. That wasn't calculated, so its rate isn't that of anything's staying, and leaves out any escape before that product falls back."]}}, "other_reactions": [{"equation": "N–H* + Ru(tmm)(CO)₃ → N–Ru(CO)₃(tmm·H)*", "doubts": ["Some of these results are doubtful; see the notes after them."], "r²SCAN+rVV10": {"reaction_energy_eV": 0.38}, "notes_on_the_results": {"doubts": ["At 250 °C its product mostly falls back.", "Its saddle wasn't followed down to the reactants and the products."]}}]}}, "precursor_on_a_layer_with_one_molecule_missing": {"TiN(100)": {"cell": "1.78 nm², with 223 atoms in the slab and its layer, 2×2 k-points and a cutoff of 540 eV", "not_searched": ["The clean face's reaction Ru(tmm)(CO)₃ → C₇H₅O₃Ru* + H*, by C–H scission, with the H going to the face's N wasn't searched here.", "The clean face's reaction Ru(tmm)(CO)₃ → RuC₇H₆O₃*, with new covalent bonds wasn't searched here."], "whole_molecule": {"held_by": "no bond or hydrogen bond, going by distances", "shortest_distances_Å": {"its O to the face's Ti": 2.63}, "height_of_its_Ru_above_the_undisturbed_layer's_highest_heavy_atom_Å": 1.3, "bader_charge_of_the_bound_molecule_e": 0.01, "binding_energy_eV": {"r²SCAN+rVV10": -0.97, "rev-vdW-DF2": -0.72, "optB88-vdW": -1.02, "spread": "0.30 eV (31%)"}, "vibrations": "estimated", "desorption": {"log10_prefactor_per_second_at_250_C": 17.6, "log10_rate_constant_per_second": {"r²SCAN+rVV10": [7.3, 9.3, 10.6], "rev-vdW-DF2": [10.3, 11.7, 12.7], "optB88-vdW": [6.7, 8.8, 10.2], "spread": [3.6, 2.9, 2.5]}}}, "fastest_reaction_by_r²SCAN+rVV10_at_250_C": {"equation": "[C₂H₂N₃]* + Ru(tmm)(CO)₃ → [C₂H₂N₃]Ru(tmm)(CO)₂* + CO, where the inhibitor's group is in square brackets", "doubts": ["Some of these results are doubtful; see the notes after them."], "sort": "an attack at a lone pair of the inhibitor's N", "lengths_at_its_top_Å": {"Ru–C, parting": 2.51, "Ru–N, forming": 2.2}, "reaction_energy_with_the_by_product_in_the_gas_eV": {"r²SCAN+rVV10": 0.46, "rev-vdW-DF2": 0.47, "optB88-vdW": 0.26, "spread": "0.21 eV (46%)"}, "desorption_barrier_of_the_by_product_eV": {"r²SCAN+rVV10": 0.19, "rev-vdW-DF2": 0.17, "optB88-vdW": 0.23, "spread": "0.06 eV (32%)"}, "vibrations": "estimated", "log10_prefactor_per_second_at_250_C": 12.8, "notes_on_the_results": {"doubts": ["The single point of the reaction's top lies 0.08 eV below the run that made its structure, so the two are probably in different electronic states."]}}, "other_reactions": [{"equation": "Ru(tmm)(CO)₃ → Ru(tmm)(CO)₂* + CO*", "doubts": ["Its way in between the inhibitors wasn't followed all the way from the gas, and may have a higher point.", "Some of these results are doubtful; see the notes after them."], "r²SCAN+rVV10": {"reaction_energy_eV": -0.39}, "notes_on_the_results": {"doubts": ["Its saddle wasn't followed down to the reactants and the products."]}}]}, "Si₃N₄": {"note": "These take the layer as given, though r²SCAN+rVV10 doesn't show it to stay at 150 or 250 or 350 °C.", "cell": "1.16 nm², with 117 atoms in the slab and its layer, 1×1 k-points and a cutoff of 540 eV", "not_searched": ["The clean face's reaction Ru(tmm)(CO)₃ → RuC₇H₆O₃(NH₂)*, with what it took from the face in brackets wasn't searched here."], "whole_molecule": {"held_by": "no bond or hydrogen bond, going by distances", "shortest_distances_Å": {"its H to an inhibitor's N": 2.5}, "height_of_its_Ru_above_the_undisturbed_layer's_highest_heavy_atom_Å": 0.9, "bader_charge_of_the_bound_molecule_e": -0.01, "binding_energy_eV": {"r²SCAN+rVV10": -0.81, "rev-vdW-DF2": -0.7, "optB88-vdW": -0.96, "HSE06-D3(BJ)": -0.8, "ωB97M-V": -0.86, "spread": "0.26 eV (32%)"}, "vibrations": "estimated", "desorption": {"log10_prefactor_per_second_at_250_C": 17.6, "log10_rate_constant_per_second": {"r²SCAN+rVV10": [9.2, 10.8, 11.9], "rev-vdW-DF2": [10.6, 11.9, 12.8], "optB88-vdW": [7.4, 9.4, 10.7], "HSE06-D3(BJ)": [9.4, 10.9, 12.0], "ωB97M-V": [8.6, 10.4, 11.5], "spread": [3.2, 2.5, 2.1]}}}, "other_reactions": [{"equation": "Ru(tmm)(CO)₃ → Ru(tmm)(CO)₂* + CO", "r²SCAN+rVV10": {"reaction_energy_with_the_by_product_in_the_gas_eV": 0.8}}, {"equation": "N–H* + Ru(tmm)(CO)₃ → N–Ru(CO)₃(tmm·H)*", "r²SCAN+rVV10": {"reaction_energy_eV": 0.31}, "notes_on_the_results": {"doubts": ["At 250 °C its product mostly falls back."]}}]}}, "comparison": {"about": "These are calculated steps on ideal slabs, and no forecast of whether or where a film grows, even where the methods agree. A rule that we built on such steps called 22 of 50 published cases of selective deposition rightly (44%), where always saying “no selectivity” gets 25. What follows comes from the same states as the rates above. The precursor's uptake is how often an empty site gains it for at least a second. Where the bound molecule stays that long, every collision is assumed to count, less any that a calculated saddle before that state turns back. Otherwise it's the collisions times the chance of its likeliest reaction that leaves its central atom there. It has a range where a product can fall back or carry that atom off, or where the whole molecule, if it ignored its neighbours, would fill most sites but leaves within a second, as the further step that uses that state up takes a second or no time. Where r²SCAN+rVV10 has a by-product leave within that second, its calculated exit is the further step, and gives no range. By our own criterion the inhibitor stays where a lone molecule takes the layer's form within 100 s at 100 Pa, and then can't return to the gas within a second. A form that loses an H to a metal, or an acidic one to a bare metallic nitride's N or a metal's adsorbed O (whose hop to the metal is assumed), stays instead unless it's over 0.2 eV uphill in free energy, with that H adsorbed or gone as H₂ at 0.1 Pa, and always where we lack the H's energy. The layer is then taken to be complete, unless heat removes one of its molecules, or takes one over the top of a scission on a metal (other than a β hydrogen's), within a second, which may only thin it, and the precursor then has no rate. Nor has it where a form that wouldn't last crosses such a top, or loses one of two fragments other than H, sooner than it returns to the gas. Otherwise, where no form stays the surface is taken to be clean, though a few molecules may still break there, and where only another form does, whose layer wasn't calculated, the precursor has no rate. A layer is full by our own cut-off on what a further molecule gains, and a missing molecule's site is as it was before the inhibitor came. Further bonds, cross-links and reactions of a molecule's leftover ligands are left out, and only a few sorts of loss were searched. A form that has given off a by-product is assumed not to return, though on a hydroxylated oxide it might, by taking a neighbouring OH's proton.", "the_inhibitor's_fate": {"TiN(100)": {"note": "These leave out its decomposition, which has no calculated rate.", "r²SCAN+rVV10": ["stays unless it decomposes", "stays unless it decomposes", "stays unless it decomposes"], "rev-vdW-DF2": ["stays unless it decomposes", "stays unless it decomposes", "stays unless it decomposes"], "optB88-vdW": ["stays unless it decomposes", "stays unless it decomposes", "stays unless it decomposes"]}, "Si₃N₄": {"r²SCAN+rVV10": ["reacts too slowly to stay", "reacts too slowly to stay", "reacts too slowly to stay"], "rev-vdW-DF2": ["reacts too slowly to stay", "reacts too slowly to stay", "reacts too slowly to stay"], "optB88-vdW": ["reacts too slowly to stay", "reacts too slowly to stay", "stays"], "HSE06-D3(BJ)": ["reacts too slowly to stay", "reacts too slowly to stay", "reacts too slowly to stay"], "ωB97M-V": ["reacts too slowly to stay", "reacts too slowly to stay", "reacts too slowly to stay"]}}, "log10_of_the_precursor's_uptake_on_TiN(100)_over_that_on_Si₃N₄": {"without the inhibitor": {"r²SCAN+rVV10": ["9.8 to 14.6", "7.6 to 13.8", "4.3 to 12.1"], "rev-vdW-DF2": ["6.8 to 14.6", "3.6 to 12.0", "0.9 to 9.7"], "optB88-vdW": ["6.6 to 12.8", "3.6 to 11.2", "0.9 to 9.0"], "spread": [3.2, 4.0, 3.4]}}, "at_250_C": {"the inhibitor": "By r²SCAN+rVV10, on TiN(100) the inhibitor stays unless it decomposes, and on Si₃N₄ it reacts too slowly to stay. On TiN(100) the layer's form lasts only if the H that it loses is carried off. On TiN(100) no rate is given for the layer's loss by heat. On Si₃N₄ the inhibitor would react in about 10^3.6 s, so a longer dose or a slightly lower barrier would leave some of it.", "without the inhibitor": "By r²SCAN+rVV10, on TiN(100) the precursor is taken up by reacting (Ru(tmm)(CO)₃ → Ru(tmm)(CO)₂* + CO*), at about 10^3 s⁻¹, or at about 10^4 s⁻¹ if the product of another path (Ru(tmm)(CO)₃ → RuC₇H₆O₃*, with new covalent bonds), which can fall back, is used up at once. On Si₃N₄ the precursor is taken up by reacting (Ru(tmm)(CO)₃ → Ru(tmm)(CO)₂* + CO), at about 10^-10 s⁻¹, or at about 10^-5 s⁻¹ if the product of another path (N–H* + Ru(tmm)(CO)₃ → N–Ru(CO)₃(tmm·H)*), which can fall back, is used up at once. Its calculated uptake is at least tenfold faster on TiN(100) by all 3 methods."}}, "run_times": {"about": "Measured hours of all the calculations that this pair draws on, most of which other records share. A card is a GPU.", "programs": ["dft", "dft", "PET-MAD-S 1.6.0", "dft-python", "simple-dftd3 1.7"], "r²SCAN+rVV10": {"core_hours": 1617.96}, "rev-vdW-DF2": {"core_hours": 188.04}, "optB88-vdW": {"core_hours": 253.37}, "HSE06-D3(BJ)": {"core_hours": 48.65, "card_hours": 0.06}, "ωB97M-V": {"core_hours": 95.82, "card_hours": 0.12}, "searches, and other runs": {"core_hours": 759.89, "card_hours": 0.35}}}